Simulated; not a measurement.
{"formula": "LaRhGa11", "space_group": "C2/m", "property": "plasma frequency and Fermi velocity", "method": {"name": "r²SCAN", "program": "The DFT code and BoltzTraP2 26.3.1", "known_error": "In our tests on 28 metals, its plasma frequencies missed the measured ones by 13% in the median and were mostly too high, most of all in the magnets Fe and FeSn, at 1.7 and 2.6 times the measured."}, "notes": ["BoltzTraP2 interpolated the bands from 5420 irreducible k-points. The sums over the Fermi surface are at 300 K, without spin–orbit coupling. The plasma frequency is Drude's, unscreened. All electrons are taken to have one mean free path λ, which isn't calculated. Correlations that make electrons heavier are left out."], "values": {"plasma_frequency_eV": 5.05, "rms_fermi_velocity_1e5_m_per_s": 7.18, "resistivity_times_mean_free_path_1e-16_ohm_m2": 15.1, "lowest_plasma_frequency_eV": 3.94, "highest_plasma_frequency_eV": 5.88, "resistivity_times_mean_free_path_along_best_axis_1e-16_ohm_m2": 11.7, "resistivity_times_mean_free_path_along_worst_axis_1e-16_ohm_m2": 21.3}, "structure": {"cell": {"a": 5.161, "b": 12.209, "c": 7.849, "beta": 108.28}, "sites": [["La", "2a", 0, 0, 0], ["Rh", "2d", 0, 0.5, 0.5], ["Ga", "2c", 0, 0, 0.5], ["Ga", "4e", 0.25, 0.25, 0], ["Ga", "8j", 0.1224, 0.3885, 0.2389], ["Ga", "8j", 0.2027, 0.1747, 0.3682]], "relaxed_in": "r²SCAN", "starting_structure": "a calculated one from the Alexandria database"}, "ground_state": {"method": "r²SCAN", "program": "dft", "energy_above_hull_meV_per_atom": 134, "magnetic_order": "none"}, "notes_on_the_results": {"notes": ["The plasma frequency is 5.88 eV at 14° from the normal to the bc plane, 5.13 at 14° from c and 3.94 along b, with a root mean square of 5.05. On their own k-mesh, these sums have 0.34 states per eV and atom at the Fermi level.", "The resistivity times λ is 11.7 × 10⁻¹⁶ Ω m² at 14° from the normal to the bc plane, 15.0 at 14° from c and 21.3 along b, with a harmonic mean of 15.1."]}, "run_times": {"this_property": ["r²SCAN single point with band energies, 12 runs (13 atoms, 192 k-points): from 23 s (bands at 109 k-points) to 1.8 min (bands at 1,807 k-points) on 16 vCPUs (Intel Xeon), summing to 11 min.", "BoltzTraP2, band interpolation and Boltzmann transport, 4 runs (13 atoms): from 7 s (8 bands, 266 irreducible k-points) to 20 s (8 bands, 1,918 irreducible k-points) on 4 vCPUs (AMD EPYC), summing to 44 s.", "BoltzTraP2, band interpolation and Boltzmann transport (13 atoms, 8 bands, 5,420 irreducible k-points): 63 s on 32 vCPUs (AMD EPYC).", "Together these used 3.5 vCPU-hours."]}}